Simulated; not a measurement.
{"formula": "CsK3Ag2P2", "space_group": "Pm", "property": "spin–orbit splittings at the band edges", "method": {"name": "r²SCAN with spin–orbit coupling", "program": "dft", "known_error": "In our tests on 11 semiconductors with no atom heavier than tellurium, r²SCAN's split-off energies were typically 5% under the measured ones (in Carrier and Wei, arXiv:cond-mat/0403409), while its gaps are usually too narrow, and its spin splittings have had only one test against measurement (Sakano et al., arXiv:1205.3005)."}, "notes": ["The bands, and so the gap, were made self-consistent with spin–orbit coupling, with no atom moved.", "The remaining notes are on the crystal's structure and ground state.", "The gap in r²SCAN+rVV10 is typically 20 to 30% too narrow, by our tests."], "structure": {"cell": {"a": 6.211, "b": 5.954, "c": 6.545, "beta": 104.88}, "sites": [["Cs", "1a", 0, 0, 0], ["K", "1a", 0.3505, 0, 0.6679], ["K", "1b", 0.0851, 0.5, 0.3706], ["K", "1b", 0.7406, 0.5, 0.7024], ["Ag", "2c", 0.548, 0.2521, 0.1894], ["P", "1a", 0.7772, 0, 0.4513], ["P", "1b", 0.3123, 0.5, 0.9277]], "relaxed_in": "r²SCAN+rVV10", "starting_structure": "a calculated one from the Open Quantum Materials Database"}, "values": {"r²SCAN_gap_without_the_coupling_eV": 1.37, "r²SCAN_gap_with_the_coupling_eV": 1.36, "valence_top_at": "Γ", "conduction_bottom_at": "Γ", "valence_spin_splitting_meV": 3, "valence_spin_splitting_coefficient_α_eV_Å": "under 0.05", "conduction_spin_splitting_meV": 0, "conduction_spin_splitting_coefficient_α_eV_Å": 0.16}, "ground_state": {"method": "r²SCAN+rVV10", "program": "dft", "energy_above_hull_meV_per_atom": 19, "magnetic_order": "none"}, "notes_on_the_results": {"notes": ["Without the coupling, neither edge is a threefold level that lies clear of the other bands, so no split-off energy is given.", "Spins at the valence edge: the band's two branches lie 3.4 meV apart. The edge lies 0.072 Å⁻¹ from Γ, where time reversal makes them meet, and under 1 meV higher than the band there. Near Γ they have no splitting that is linear in k, or one with a coefficient under 0.05 eV Å. The fit gives about 0.022, which is too small to be resolved here.", "Spins at the conduction edge: the band's two branches lie within 1 meV of each other. Near Γ they part by 2αk, with a linear coefficient α of 0.16 eV Å along [0 1 0] and next to nothing across it. The spins keep mostly to one axis, along [3 0 −2]. Their component along it makes up 93% of their squared length, with each direction of k weighted by its splitting squared. Rashba's pattern makes up 31% of the spins' squared length, with the same weights."]}, "run_times": {"this_property": ["r²SCAN single point, 2 runs (8 atoms): 7 s (36 k-points) and 21 s (168 k-points) on 4 vCPUs (Intel Xeon).", "r²SCAN single point with band energies, 2 runs (8 atoms, 36 k-points): 12 s (bands at 5 k-points) and 41 s (bands at 111 k-points) on 4 vCPUs (Intel Xeon).", "r²SCAN+SOC single point with band energies (8 atoms, 36 k-points, with a search for the band edges over many further k-points): 45 s on 16 vCPUs (Intel Xeon).", "Together these used 17 vCPU-minutes."]}}